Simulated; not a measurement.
{"formula": "La5CoIrAu2", "space_group": "Cmc2_1", "property": "Mössbauer parameters", "of": {"nucleus": "193Ir"}, "method": {"name": "r²SCAN", "program": "dft", "known_error": "These runs use's own PAW data, which differ from the ground state's."}, "notes": ["Spin–orbit coupling is left out, which can move the gradients at and beside Ir and Au. In our tests it moved some heavy elements' by next to nothing, and Bi's in Bi₂Se₃ by over half.", "The remaining notes are on the crystal's structure and ground state.", "r²SCAN puts the magnetic metals Cr, Fe and Co too low in energy beside many of their compounds, so one that has been made can seem unstable, most of all where that element is among its competing phases."], "values": {"sites": {"Ir": {"isomer_shift_mm_per_s": 3.42, "quadrupole_splitting_mm_per_s": -1.5, "Vzz_1e21_V_per_m2": -8.89, "asymmetry": 0.77, "Vzz_axis": "along a"}}}, "structure": {"cell": {"a": 4.465, "b": 17.721, "c": 12.513}, "sites": [["La", "4a", 0, 0.0023, 0], ["La", "4a", 0, 0.1477, 0.2622], ["La", "4a", 0, 0.1943, 0.6238], ["La", "4a", 0, 0.2059, 0.921], ["La", "4a", 0, 0.4707, 0.2515], ["Co", "4a", 0, 0.0775, 0.7777], ["Ir", "4a", 0, 0.3037, 0.2738], ["Au", "4a", 0, 0.3772, 0.5788], ["Au", "4a", 0, 0.3863, 0.9493]], "relaxed_in": "r²SCAN", "starting_structure": "a calculated one from the Alexandria database"}, "ground_state": {"method": "r²SCAN", "program": "dft", "energy_above_hull_meV_per_atom": 95, "magnetic_order": "none"}, "notes_on_the_results": {"notes": ["The parameters are for atoms at rest. Velocities are for the γ ray of 73 keV. The splitting has the sign of eQVzz, for the ground level's tabulated quadrupole moment Q of +751 mb (Stone, IAEA, INDC(NDS)-0833, 2021).", "By Löwdin's projections in the DFT code, Ir's d orbitals hold 8.03 electrons, and dxy + dx²−y² − (dxz + dyz)/2 − dz² is +0.05, with z along the axis of Vzz. These counts move charge from anions to cations, so they compare only between sites with like neighbours, and to about 0.03 electron. A positive imbalance makes Vzz more positive, but uneven p orbitals, which aren't counted, often outweigh it.", "The isomer shift is against Ir metal, from the density at the nucleus by a straight line that is fitted to the measured shifts of 7 sites. So few sites make the known error itself unsure, and five of them are complex ions, which we calculated in salts of our own choice."]}, "run_times": {"this_property": ["r²SCAN single point with electric field gradients (18 atoms, 432 k-points): 1.8 min on 16 vCPUs (Intel Xeon).", "r²SCAN single point with electric field gradients on a coarser k-mesh as a check (18 atoms, 180 k-points): 2.4 min on 4 vCPUs (Intel Xeon).", "r²SCAN single point (18 atoms, 180 k-points): 2.0 min on 16 vCPUs (Intel Xeon).", "Together these used 70 vCPU-minutes."]}}